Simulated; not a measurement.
{"formula": "La2O2(O2)", "space_group": "C2/m", "property": "doping limits", "method": {"name": "r²SCAN supercells of the charged native defects, at one k-point, corrected for their size, and set against HSE06's band edges", "program": "VASP 6.6.1, with our DFT code for the band edges and the permittivity, and pydefect 0.10.1 for the correction", "known_error": "Where two crystals' limits differed by 0.75 eV or more, the one with the lower value had reached the higher measured carrier density in 26 of 26 p-type pairs, mostly against three oxides, and 36 of 47 n-type ones, and in wide gaps the limits can be too hopeful by 0.7 eV or more."}, "notes": ["The limits are from vacancies of La and O; the vacancy of a whole O₂ group; interstitial La and O; the antisites La on O and O on La. Net charges are in brackets, with any spin. The elements' usual charges are no guide here, so each is taken with its electrons paired at growing charges of both signs, up to one that is too great for it, and beyond 4 only as far as its ions' full charges lead. One that involves only La keeps its usual charge, though. Unpaired electrons are tried where one of those states has a level for them. A listed state needn't be the defect's stable one anywhere in the gap, and at a high charge may include carriers that the host traps beside it. A defect that rebuilds its bonds in a way that wasn't calculated may cost less, which would make a limit too hopeful. No group was calculated as an interstitial. The supercell has 54 atoms, and its images lie 9.8 Å apart. There, at one mean-value k-point, away from Γ, VASP relaxed 73 defect structures with PBEsol, and then, with r²SCAN, each defect's best at each charge that it held. A relaxation stops, often at its first step in the second functional, once it is predicted to gain under 4 meV more in the first or 8 meV in the second, and that gain is counted. One that runs out of steps may have up to 50 meV left. The size correction (after Kumagai and Oba) uses a static permittivity of 14.8 to 16.6 by axis.", "A limit is the Fermi level at which the first of these native defects costs nothing, and says nothing of whether a dopant dissolves or is shallow.", "The remaining notes are on the crystal's structure and ground state.", "The gap in r²SCAN is typically 20 to 30% too narrow, by our tests."], "caution": "Some of these results are doubtful; see the notes after them.", "structure": {"cell": {"a": 6.811, "b": 4.126, "c": 6.684, "beta": 97.84}, "sites": [["La", "4i", 0.2009, 0, 0.2312], ["O", "4i", 0.1533, 0, 0.8614], ["O", "4i", 0.4271, 0, 0.5728]], "relaxed_in": "r²SCAN", "starting_structure": "a calculated one from the Open Quantum Materials Database"}, "values": {"host_band_gap_eV": 5.28, "p_type_limit_above_valence_band_eV": 0.52, "n_type_limit_below_conduction_band_eV": null, "growth_for_these_limits": "the one that needs the least gas", "are_only_lower_bounds": true}, "ground_state": {"method": "r²SCAN", "program": "our DFT code", "energy_above_hull_meV_per_atom": 0, "magnetic_order": "none"}, "notes_on_the_results": {"notes": ["Aligned by the mean electrostatic potential, HSE06's valence-band top lies 0.82 eV below r²SCAN's, and its conduction-band bottom 0.51 eV above r²SCAN's, whose gap is 3.95 eV with the supercell's settings. The chemical potentials are bounded by the crystal's competing phases, calculated in our DFT code with r²SCAN at 0 K, and by O₂ at 1000 K and 1 bar, with free energies from CODATA and the NIST-JANAF tables. Any lower form of its own formula is ignored.", "p-type limit: 0.52 eV, counted from the valence-band top into the gap. With the Fermi level there, the O₂ vacancy (2+) costs nothing. This is with chemical potentials, counted from the elements at 0 K, of −8.56 eV for La and −0.43 eV for O, in equilibrium with solid La₂O₃ from the Materials Project. By these energies the crystal can't form from O₂ at 1000 K and 1 bar (−1.10 eV for O), so the growth that needs the least of that gas is taken, whether or not it is the best. For p-type doping it is usually the worst.", "In that growth, with the Fermi level at the valence-band top, the formation energies, in the order in which the donors would pin it, are −1.04 eV for the O₂ vacancy (2+), −0.76 eV for the O vacancy (2+), 1.49 eV for La on O (3+), 0.59 eV for the O vacancy (+, spin 1/2), 0.63 eV for interstitial O (+, spin 1/2), 2.33 eV for interstitial La (3+), 2.87 eV for La on O (2+, spin 1/2), 3.47 eV for O on La (2+, spin 3/2), 3.72 eV for interstitial La (2+, spin 1/2), 1.86 eV for the O₂ vacancy (+, spin 1/2), 3.98 eV for La on O (+) and 4.16 eV for O on La (+, spin 1). For La on O (5+) there is only a rough estimate from PBEsol, by which it would pin the Fermi level later. Around the O₂ vacancy (2+), its 2 nearest La (at first 2.53 Å away) move about 0.2 Å outwards, counted from where the group's middle was.", "n-type limit: not settled, since the whole cell rearranged around the O₂ vacancy (4−), which might pin first. The structures that did settle put it at 3.00 eV or more, counted from the conduction-band bottom into the gap. With the Fermi level at that value, the O vacancy (4−) costs nothing. This is in the same growth.", "In that growth, with the Fermi level at the conduction-band bottom, the formation energies, in the order in which the acceptors would pin it, are −11.99 eV for the O vacancy (4−), −14.84 eV for the O vacancy (5−, spin 1/2), −5.77 eV for the O vacancy (2−), −11.09 eV for interstitial O (4−), −5.53 eV for interstitial O (2−), −8.05 eV for interstitial O (3−, spin 1/2), −2.60 eV for the O vacancy (−, spin 1/2), −7.06 eV for the La vacancy (3−), −11.65 eV for O on La (5−), −8.77 eV for O on La (4−, spin 1/2), −2.13 eV for interstitial O (−, spin 1/2), −6.33 eV for O on La (3−), −3.60 eV for the O₂ vacancy (2−), −5.34 eV for La on O (3−), −5.20 eV for the O₂ vacancy (3−, spin 1/2), −3.44 eV for the La vacancy (2−, spin 1/2), −2.66 eV for O on La (2−, spin 1/2), −1.70 eV for La on O (2−, spin 1/2), −0.34 eV for the O₂ vacancy (−, spin 1/2), 1.19 eV for O on La (−) and 1.39 eV for La on O (−). For a lower form of La on O (−) and a lower form of La on O (3−) there is only a rough estimate from PBEsol, by which each would pin the Fermi level later. Around the O vacancy (4−), its nearest O (at first 1.48 Å away) moves about 0.15 Å inwards.", "HSE06 often falls short in a gap this wide. DD-RSH-CAM, a hybrid whose exact exchange follows the crystal's screening in r²SCAN, puts the band edges 6.7 eV apart, by our DFT code and without spin–orbit coupling. In oxides that is often 0.5 eV or more too wide. With its edges in place of HSE06's, the same defects would give a p-type limit of 1.43 eV. In our tests on four oxides and nitrides, published n-type limits lay within about 0.2 eV of DD-RSH-CAM's, and three p-type ones between the two hybrids'.", "The O vacancy (4+), the O vacancy (3+), the O₂ vacancy (4+), the O₂ vacancy (3+), interstitial O (2+), La on O (4+) and O on La (3+) are left out, since each doesn't hold that charge here, and takes electrons from the valence band or from distant atoms. Whether a defect holds a charge was tested only in PBEsol or r²SCAN, so a state that is left out might be held with the Fermi level between r²SCAN's band edge and HSE06's. The p-type limit lies beyond r²SCAN's own band edge, so such a state could pin the Fermi level sooner. One of the runs for O on La (2+, spin 3/2) gave no usable energy, so a cheaper form may have been missed.", "A self-trapped hole in the perfect crystal, which isn't counted here, costs nothing with the Fermi level 0.96 eV above the valence-band top, so by this method it pins the Fermi level there first."]}, "run_times": {"this_property": ["Our DFT code, r²SCAN single point (6 atoms, 108 k-points): 2 s on 4 vCPUs (AMD EPYC 9R45).", "Our DFT code, HSE06 single point with band energies (6 atoms, 64 k-points, bands at 7 k-points): 46 s on 16 vCPUs (AMD EPYC).", "Our DFT code, r²SCAN single point with band energies (6 atoms, 243 k-points, bands at 4 k-points): 5 s on 4 vCPUs (AMD EPYC 9R45).", "Our DFT code, r²SCAN DFPT Γ-point phonons, permittivity and Born charges with their ground state (6 atoms, 108 k-points, further k-points of its own for the field's response): 23 s on 4 vCPUs (Intel Xeon 6975P-C).", "pydefect, finite-size charge corrections, 110 runs: 2 to 3 s each on 4 vCPUs (AMD EPYC), summing to 4.0 min.", "Our DFT code, r²SCAN DFPT permittivity and Born charges with their ground state (6 atoms, 108 k-points, further k-points of its own for the field's response): 6 s on 16 vCPUs (AMD EPYC).", "Our DFT code, RPA@r²SCAN dielectric matrix at one q-point with its ground state (6 atoms, 4 k-points, 835 empty bands, 150 eV screening cutoff): 6 s on 4 vCPUs (AMD EPYC).", "Our DFT code, DD-RSH-CAM single point (6 atoms, 64 k-points): 12 s on 16 vCPUs (AMD EPYC).", "Our DFT code, DD-RSH-CAM's screened stand-in single point with band energies (6 atoms, 64 k-points, bands at 7 k-points): 48 s on 16 vCPUs (AMD EPYC).", "Its runs, timed or not, include those on the perfect crystal, and any on an element, but not those behind its hull of competing phases."]}}